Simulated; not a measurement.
{"formula": "Ca2AuP", "space_group": "P2_1/m", "property": "effective masses", "method": {"name": "r²SCAN without spin–orbit coupling or phonons, as the bare bands' conductivity masses, averaged over each edge's carriers at 300 K", "program": "The DFT code and BoltzTraP2 26.3.1", "known_error": "In our tests against HSE06 with spin–orbit coupling, r²SCAN's mean masses were 8% off for the electrons of 12 semiconductors and 13% off for the holes of nine, which were mostly too light."}, "notes": ["A carrier's mass is the harmonic mean over directions.", "The distance to the next band is the least at one k-point, among the states within 0.1 eV of the edge.", "Spin–orbit coupling on its heavy atoms can change the masses markedly.", "Coordinates of k are in the reciprocal axes of the conventional cell."], "values": {"electron_mass_mₑ": 0.32, "electron_masses_by_direction_mₑ": {"at 4° from the normal to the ab plane": 0.14, "at 4° from a": 0.88, "along b": 1.1}, "electron_density_of_states_mass_mₑ": 0.73, "effective_density_of_conduction_states_at_300_K_per_cm3": 1.6e+19, "conduction_bottom_at": "near k = (0.13, 0, 0.43)", "distance_to_the_next_conduction_band_eV": 0.35, "hole_mass_mₑ": 0.63, "hole_masses_by_direction_mₑ": {"at 4° from the normal to the bc plane": 0.35, "at 4° from c": 0.81, "along b": 1.5}, "hole_density_of_states_mass_mₑ": 1.2, "effective_density_of_valence_states_at_300_K_per_cm3": 3.3e+19, "valence_top_at": "near k = (0.43, 0.01, 0.26)", "distance_to_the_next_valence_band_eV": 0.39}, "structure": {"cell": {"a": 5.859, "b": 4.402, "c": 7.793, "beta": 109.87}, "sites": [["Ca", "2e", 0.2194, 0.25, 0.4315], ["Ca", "2e", 0.2323, 0.25, 0.9322], ["Au", "2e", 0.6787, 0.25, 0.7912], ["P", "2e", 0.6748, 0.25, 0.2944]], "relaxed_in": "r²SCAN", "starting_structure": "a calculated one from the Alexandria database"}, "ground_state": {"method": "r²SCAN", "program": "dft", "energy_above_hull_meV_per_atom": 21, "magnetic_order": "none"}, "notes_on_the_results": {"notes": ["The remaining notes are on the crystal's structure and ground state.", "At its size, the gap in r²SCAN is typically 20 to 40% too narrow, by our tests, and can be under half the real one."]}, "run_times": {"this_property": ["r²SCAN single point with band energies, 2 runs (8 atoms, 120 k-points): 10 s (bands at 2 k-points) and 18 s (bands at 84 k-points) on 4 vCPUs (AMD EPYC).", "r²SCAN single point with band energies, 4 runs (8 atoms, 120 k-points): from 9 s (bands at 275 k-points) to 10 s (bands at 320 k-points) on 16 vCPUs (AMD EPYC), summing to 37 s.", "BoltzTraP2, band interpolation and Boltzmann transport (8 atoms, 4 bands, 566 irreducible k-points): 5 s on 4 vCPUs (AMD EPYC).", "Together these used 12 vCPU-minutes."]}}